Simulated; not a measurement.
{"formula": "FeSn3Se", "space_group": "Pm-3m", "property": "electric field gradients and quadrupole couplings", "method": {"name": "r²SCAN", "program": "dft", "known_error": "In our tests on 74 crystals, 83 quadrupole couplings of various elements lay typically 10% from the measured ones, and within 25% four times in five, though small ones can be far off."}, "notes": ["The gradients are for atoms at rest. Vzz is the tensor's principal value of largest size.", "Spin–orbit coupling is left out, which can move the gradients at and beside Sn. In our tests it moved some heavy elements' by next to nothing, and Bi's in Bi₂Se₃ by over half.", "The remaining notes are on the crystal's structure and ground state.", "r²SCAN puts the magnetic metals Cr, Fe and Co too low in energy beside many of their compounds, so this crystal's energy above the hull may be too high."], "values": {"sites": {"Fe": {"Vzz_1e21_V_per_m2": 0.0}, "Sn": {"Vzz_1e21_V_per_m2": -59.3, "asymmetry": 0.0, "Vzz_axis": "along ⟨100⟩ (towards a neighbouring Fe)"}, "Se": {"Vzz_1e21_V_per_m2": 0.0}}}, "structure": {"cell": {"a": 4.885}, "sites": [["Fe", "1a", 0, 0, 0], ["Sn", "3d", 0.5, 0, 0], ["Se", "1b", 0.5, 0.5, 0.5]], "relaxed_in": "r²SCAN", "starting_structure": "a calculated one from the Alexandria database"}, "ground_state": {"method": "r²SCAN", "program": "dft", "energy_above_hull_meV_per_atom": 220, "magnetic_order": "none"}, "notes_on_the_results": {"notes": ["Among the atoms of Sn, Vzz lies along 3 different directions.", "By Löwdin's projections, Sn's p orbital along the axis of Vzz holds 1.07 electrons, and the two across it 0.57 each on average. These counts move charge from anions to cations, so they compare only between sites with like neighbours, and to about 0.03 electron. In our tests such counts followed large changes of a gradient, but not always those of about 10%.", "The remaining notes are on the crystal's structure and ground state.", "At its size, the gap in r²SCAN is typically 20 to 40% too narrow, by our tests, and can be under half the real one."]}, "run_times": {"this_property": ["r²SCAN single point with electric field gradients (5 atoms, 500 k-points): 6 s on 4 vCPUs (Intel Xeon).", "r²SCAN single point (5 atoms, 500 k-points): 11 s on 4 vCPUs (Intel Xeon).", "Together these used 68 vCPU-seconds."]}}